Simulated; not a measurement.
{"material": "amorphous Si₀.₇Hf₀.₃O₁.₇₁N₀.₁₉ on Si", "family": "amorphous insulators on silicon, germanium and other cubic channels", "design": {"channel": "Si", "host": "Si", "guest": "Hf", "share": 0.3, "nitrogen": 0.1}, "what": "one periodic stack of amorphous Si₀.₇Hf₀.₃O₁.₇₁N₀.₁₉ and Si(001), with two interfaces", "formula": "Hf13N10O87Si118", "method": "A stack is periodic, with two abrupt interfaces on Si(001), and has no native oxide, interlayer, hydrogen or fixed charge. The insulator has just enough extra anions to take the electrons of the faces' cut bonds. The insulator was melted and quenched between the faces by the learned potential PET-MAD, with every mass set to 25 u, under restraints that keep the channel whole, its back bonds free of anions, the anions apart and the film unpolarised. Then r²SCAN relaxed it for up to about eight steps at one k-point, with the channel's inner planes held, and lined up the two sides by the potentials at their atoms. The insulator's edges are medians over 6 cells of the glass alone, which PET-MAD quenched and r²SCAN relaxed. They are from PBE0 with 1/ε∞ of exact exchange, in one snapshot of PET-MAD's zero-point and 300 K vibrations. The channel's edges are HSE06's at r²SCAN's lattice, with the valence edge raised as spin–orbit coupling raises r²SCAN's. The code is our DFT code, but for the channel's lattice and spin–orbit shift and the glass's ε∞, which are VASP's.", "check_against_measurements": {"summary": "This method failed its check, against internal photoemission from one group on 12 channels and photoemission from seven groups on silicon. Between channels, a change in the insulator's conduction edge over the channel's valence edge was 0.68 eV off (root mean square), where 0.5 was allowed and predicting no change gives 0.70. A change of insulator was 0.69 eV off for electrons, against 0.64, and 0.87 for holes, against 0.92. Without silica, both were about twice as far off as predicting no change. Against internal photoemission, the conduction edges of insulators other than silica lay 0.5 eV too low on silicon, on average, and 0.5 eV too high on germanium. Barriers for holes were 0.7 eV too high on average, and Al₂O₃'s and HfO₂'s on silicon 0.9 to 2.3 eV too high. Nine of the alloy channels weren't compared, SiGe among them. The channel's gap, which the barrier for electrons subtracts, is unchecked, as are the density, the permittivity and the bonds.", "properties": {}}, "caveats": ["The potential feels no long-range field, and it sets where the ions near the interface end up, and so the interface's dipole. Melting eight pairs again in r²SCAN moved their mean barriers by up to 0.7 eV, and the standard errors leave that out.", "A stack has a gap if r²SCAN gives it over 0.3 eV at its one k-point. The others are averaged in, and the mean is unsound if they are the majority.", "By our own rule, a cell is partly crystallised if its cations' strongest Bragg peak is over half a perfect crystal's. Glassy ones have 0.15 to 0.4 of it, and some lie between.", "The hybrid's gaps of these glasses can miss those of real films by about 2 eV either way. Silica's is 9.9 eV against a measured 8.9 (Afanas'ev and Stesmans, 2000)."], "against_photoemission": "This very pair wasn't compared. In the check's Si₀.₆Hf₀.₄O₂ on Si, the insulator's conduction edge over the channel's valence edge is 0.28 eV above one group's measured value, and the barrier for holes is 1.22 eV above one group's measured value. Nitrogen moves the valence edge, and this design may miss by another amount.", "this_stack": {"electron_barrier_ev": 2.689, "hole_barrier_ev": 3.784, "r2scan_gap_at_one_k_point_ev": 0.69}, "mean_of_all_stacks": {"electron_barrier_ev": 2.435, "hole_barrier_ev": 4.039, "percent_with_a_gap": 90.0}, "partly_crystallised": false, "strongest_bragg_peak_of_the_cations": 0.209, "mean_atom_of_the_channel_faces": {"bonds_to_insulator_anions": 1.938, "bonds_to_insulator_cations": 0.0, "bonds_along_the_face": 0.0, "share_with_under_four_bonds": 0.062}, "largest_force_left_ev_angstrom": 0.1, "quench_ps": 13.8, "structure_from_learned_potential": {"lattice_angstrom": [[10.88, 0.0, 0.0], [0.0, 10.88, 0.0], [0.0, 0.0, 32.546]], "sites_fractional": [["Si", 0.9765, 0.9833, 0.42], ["Si", 0.2621, 0.276, 0.4051], ["Si", 0.9919, 0.4655, 0.4202], ["Si", 0.2769, 0.7712, 0.4044], ["Si", 0.4519, 0.9933, 0.4196], ["Si", 0.7657, 0.2693, 0.4179], ["Si", 0.49, 0.4531, 0.423], ["Si", 0.7677, 0.7748, 0.4227], ["Si", 0.1222, 0.3879, 0.3689], ["Si", 0.367, 0.1227, 0.3704], ["Si", 0.1159, 0.8764, 0.3758], ["Si", 0.3906, 0.6113, 0.3795], ["Si", 0.6254, 0.3691, 0.3744], ["Si", 0.8724, 0.124, 0.3775], ["Si", 0.6192, 0.8844, 0.3831], ["Si", 0.8756, 0.6225, 0.383], ["Si", 0.9979, 0.2475, 0.3339], ["Si", 0.2428, 0.9957, 0.3321], ["Si", 0.9945, 0.7435, 0.3359], ["Si", 0.2565, 0.5095, 0.3328], ["Si", 0.5004, 0.2476, 0.3327], ["Si", 0.7456, 0.9991, 0.3363], ["Si", 0.5043, 0.7533, 0.3375], ["Si", 0.7513, 0.5031, 0.3362], ["Si", 0.125, 0.125, 0.2925], ["Si", 0.375, 0.375, 0.2925], ["Si", 0.125, 0.625, 0.2925], ["Si", 0.375, 0.875, 0.2925], ["Si", 0.625, 0.125, 0.2925], ["Si", 0.875, 0.375, 0.2925], ["Si", 0.625, 0.625, 0.2925], ["Si", 0.875, 0.875, 0.2925], ["Si", 0.0, 0.0, 0.2507], ["Si", 0.25, 0.25, 0.2507], ["Si", 0.0, 0.5, 0.2507], ["Si", 0.25, 0.75, 0.2507], ["Si", 0.5, 0.0, 0.2507], ["Si", 0.75, 0.25, 0.2507], ["Si", 0.5, 0.5, 0.2507], ["Si", 0.75, 0.75, 0.2507], ["Si", 0.125, 0.375, 0.2089], ["Si", 0.375, 0.125, 0.2089], ["Si", 0.125, 0.875, 0.2089], ["Si", 0.375, 0.625, 0.2089], ["Si", 0.625, 0.375, 0.2089], ["Si", 0.875, 0.125, 0.2089], ["Si", 0.625, 0.875, 0.2089], ["Si", 0.875, 0.625, 0.2089], ["Si", 0.0, 0.25, 0.1671], ["Si", 0.25, 0.0, 0.1671], ["Si", 0.0, 0.75, 0.1671], ["Si", 0.25, 0.5, 0.1671], ["Si", 0.5, 0.25, 0.1671], ["Si", 0.75, 0.0, 0.1671], ["Si", 0.5, 0.75, 0.1671], ["Si", 0.75, 0.5, 0.1671], ["Si", 0.125, 0.125, 0.1254], ["Si", 0.375, 0.375, 0.1254], ["Si", 0.125, 0.625, 0.1254], ["Si", 0.375, 0.875, 0.1254], ["Si", 0.625, 0.125, 0.1254], ["Si", 0.875, 0.375, 0.1254], ["Si", 0.625, 0.625, 0.1254], ["Si", 0.875, 0.875, 0.1254], ["Si", 0.9977, 0.9974, 0.0817], ["Si", 0.2541, 0.2479, 0.0838], ["Si", 0.0027, 0.4936, 0.0841], ["Si", 0.2585, 0.747, 0.0823], ["Si", 0.5005, 0.9978, 0.0821], ["Si", 0.7535, 0.248, 0.0823], ["Si", 0.5049, 0.4896, 0.0801], ["Si", 0.7547, 0.7487, 0.0866], ["Si", 0.1252, 0.3643, 0.042], ["Si", 0.3736, 0.1246, 0.0398], ["Si", 0.1367, 0.8785, 0.0417], ["Si", 0.3832, 0.6192, 0.038], ["Si", 0.6327, 0.3586, 0.0353], ["Si", 0.8655, 0.1184, 0.0377], ["Si", 0.6347, 0.8668, 0.044], ["Si", 0.8775, 0.6262, 0.0461], ["Si", 0.0237, 0.2155, 0.9996], ["Si", 0.2397, 0.0171, 0.9949], ["Si", 0.0285, 0.727, 0.0067], ["Si", 0.2282, 0.5108, 0.0016], ["Si", 0.5211, 0.2024, 0.9927], ["Si", 0.7193, 0.0028, 0.9951], ["Si", 0.5411, 0.7242, 0.0004], ["Si", 0.7454, 0.5214, 0.002], ["Si", 0.7255, 0.7119, 0.8755], ["O", 0.5769, 0.7253, 0.8794], ["O", 0.2571, 0.4557, 0.9555], ["O", 0.8472, 0.0388, 0.6012], ["O", 0.6184, 0.9382, 0.6756], ["Si", 0.4132, 0.8887, 0.5767], ["O", 0.5055, 0.9562, 0.8987], ["O", 0.1743, 0.6105, 0.7738], ["Hf", 0.1434, 0.37, 0.67], ["O", 0.123, 0.6164, 0.9947], ["Hf", 0.9957, 0.0615, 0.66], ["O", 0.1104, 0.7463, 0.84], ["Si", 0.723, 0.4259, 0.8712], ["O", 0.2537, 0.458, 0.7109], ["O", 0.0638, 0.8262, 0.765], ["O", 0.0422, 0.4681, 0.9155], ["O", 0.3874, 0.9952, 0.6939], ["N", 0.973, 0.2075, 0.7758], ["O", 0.0235, 0.2464, 0.5023], ["O", 0.7038, 0.2395, 0.4616], ["Si", 0.0333, 0.3914, 0.5924], ["Si", 0.2961, 0.3201, 0.8455], ["Hf", 0.4631, 0.3639, 0.6843], ["Si", 0.8249, 0.6647, 0.7624], ["O", 0.7409, 0.6939, 0.6395], ["O", 0.6077, 0.6936, 0.7107], ["O", 0.8264, 0.3648, 0.9005], ["O", 0.4291, 0.9812, 0.5387], ["O", 0.9581, 0.2583, 0.5938], ["O", 0.4381, 0.7778, 0.6627], ["O", 0.8799, 0.1639, 0.6948], ["N", 0.5517, 0.9102, 0.8218], ["O", 0.4777, 0.5421, 0.6626], ["N", 0.0015, 0.9201, 0.8981], ["O", 0.8761, 0.6738, 0.7133], ["Si", 0.9433, 0.5015, 0.5083], ["N", 0.3153, 0.966, 0.953], ["O", 0.2535, 0.4367, 0.874], ["Si", 0.1083, 0.1581, 0.7972], ["O", 0.5032, 0.2426, 0.5225], ["O", 0.8462, 0.4876, 0.9665], ["O", 0.3737, 0.655, 0.7292], ["O", 0.1689, 0.364, 0.6085], ["O", 0.1285, 0.9695, 0.6928], ["O", 0.7508, 0.8018, 0.7628], ["O", 0.9084, 0.0823, 0.5349], ["Hf", 0.1843, 0.8086, 0.8895], ["O", 0.5106, 0.8114, 0.9609], ["N", 0.72, 0.2566, 0.5678], ["O", 0.3692, 0.364, 0.4248], ["O", 0.5596, 0.1986, 0.7982], ["Si", 0.2375, 0.5963, 0.7285], ["O", 0.8042, 0.8609, 0.5361], ["O", 0.485, 0.2774, 0.9506], ["O", 0.5669, 0.4507, 0.5696], ["O", 0.3651, 0.8692, 0.4273], ["O", 0.8016, 0.7591, 0.9146], ["Si", 0.9192, 0.2656, 0.729], ["O", 0.3701, 0.3594, 0.8036], ["O", 0.8768, 0.8759, 0.4291], ["O", 0.7709, 0.8036, 0.8387], ["N", 0.3975, 0.2286, 0.8716], ["Si", 0.7906, 0.724, 0.5142], ["O", 0.4877, 0.7565, 0.5777], ["O", 0.1123, 0.0456, 0.6132], ["O", 0.2591, 0.3046, 0.5084], ["O", 0.9693, 0.2775, 0.9578], ["O", 0.0214, 0.0273, 0.4648], ["Si", 0.647, 0.3557, 0.6], ["Hf", 0.7327, 0.8104, 0.6891], ["Hf", 0.2702, 0.1226, 0.7073], ["O", 0.7394, 0.4696, 0.6155], ["Hf", 0.6055, 0.6235, 0.5933], ["O", 0.5845, 0.4118, 0.8909], ["N", 0.5455, 0.4006, 0.744], ["O", 0.5551, 0.465, 0.4668], ["Si", 0.4741, 0.6637, 0.6925], ["O", 0.0147, 0.4672, 0.551], ["N", 0.0538, 0.4628, 0.4698], ["Si", 0.137, 0.3258, 0.4826], ["Si", 0.1532, 0.9662, 0.5735], ["O", 0.4355, 0.0781, 0.4592], ["O", 0.9877, 0.7837, 0.9624], ["O", 0.9902, 0.4729, 0.6332], ["O", 0.1693, 0.2551, 0.8299], ["O", 0.9204, 0.6522, 0.5075], ["O", 0.1065, 0.197, 0.6841], ["O", 0.2632, 0.8686, 0.5818], ["O", 0.7524, 0.0218, 0.7959], ["Si", 0.5185, 0.2811, 0.9019], ["Hf", 0.0501, 0.8145, 0.7063], ["O", 0.0228, 0.8829, 0.5672], ["O", 0.8115, 0.4377, 0.5056], ["Si", 0.4739, 0.9237, 0.6628], ["Hf", 0.6421, 0.3485, 0.5079], ["Si", 0.846, 0.1782, 0.5751], ["O", 0.2077, 0.1134, 0.7645], ["O", 0.5714, 0.3053, 0.6393], ["Si", 0.9231, 0.4011, 0.9352], ["N", 0.1734, 0.0555, 0.531], ["O", 0.1253, 0.1139, 0.984], ["Hf", 0.8022, 0.1968, 0.8071], ["Hf", 0.5184, 0.0972, 0.8471], ["O", 0.7535, 0.5705, 0.8662], ["O", 0.6396, 0.618, 0.9851], ["Si", 0.0464, 0.1011, 0.5072], ["O", 0.9047, 0.895, 0.6764], ["O", 0.3471, 0.8183, 0.8639], ["N", 0.576, 0.0563, 0.9751], ["O", 0.9792, 0.3891, 0.7081], ["Si", 0.6939, 0.4292, 0.743], ["O", 0.7258, 0.4518, 0.6953], ["O", 0.4087, 0.2253, 0.734], ["O", 0.8807, 0.1295, 0.86], ["O", 0.8773, 0.3683, 0.4206], ["O", 0.9387, 0.6479, 0.7931], ["Si", 0.982, 0.028, 0.8639], ["Si", 0.471, 0.2967, 0.7729], ["O", 0.7378, 0.3538, 0.8289], ["Si", 0.1881, 0.5, 0.9134], ["O", 0.1496, 0.6676, 0.695], ["Hf", 0.8387, 0.5374, 0.6615], ["Si", 0.4693, 0.9529, 0.9493], ["O", 0.7252, 0.7401, 0.4694], ["Si", 0.0766, 0.7062, 0.7944], ["O", 0.0843, 0.0368, 0.8291], ["O", 0.6223, 0.1775, 0.887], ["O", 0.1997, 0.6487, 0.9125], ["O", 0.1658, 0.2386, 0.4413], ["Si", 0.4933, 0.8395, 0.8643], ["Si", 0.6986, 0.8868, 0.8044], ["Hf", 0.3664, 0.137, 0.5123], ["O", 0.7818, 0.3053, 0.7513], ["O", 0.7399, 0.5473, 0.7694], ["O", 0.3125, 0.2727, 0.6673], ["O", 0.8115, 0.9567, 0.9578], ["O", 0.4587, 0.969, 0.6163], ["Si", 0.897, 0.8599, 0.9327], ["O", 0.7053, 0.6525, 0.5462], ["Si", 0.8928, 0.9477, 0.5618]]}, "structure_after_r2scan": {"lattice_angstrom": [[10.88, 0.0, 0.0], [0.0, 10.88, 0.0], [0.0, 0.0, 32.546]], "sites_fractional": [["Si", 0.9769, 0.985, 0.4203], ["Si", 0.262, 0.2792, 0.4058], ["Si", 0.9889, 0.4682, 0.42], ["Si", 0.2845, 0.7802, 0.4027], ["Si", 0.4539, 0.9988, 0.4199], ["Si", 0.7657, 0.2701, 0.4176], ["Si", 0.4893, 0.4566, 0.422], ["Si", 0.7692, 0.7783, 0.4229], ["Si", 0.1218, 0.3891, 0.3694], ["Si", 0.3669, 0.1254, 0.3711], ["Si", 0.1163, 0.8791, 0.3759], ["Si", 0.3899, 0.6128, 0.3796], ["Si", 0.6254, 0.3705, 0.3747], ["Si", 0.873, 0.1245, 0.378], ["Si", 0.6205, 0.8872, 0.3837], ["Si", 0.8742, 0.625, 0.3832], ["Si", 0.9981, 0.248, 0.334], ["Si", 0.245, 0.9979, 0.3321], ["Si", 0.9951, 0.7444, 0.3359], ["Si", 0.2562, 0.5094, 0.3327], ["Si", 0.5008, 0.2486, 0.3328], ["Si", 0.7471, 0.9998, 0.3361], ["Si", 0.505, 0.7558, 0.3375], ["Si", 0.7517, 0.5035, 0.3361], ["Si", 0.125, 0.125, 0.2925], ["Si", 0.375, 0.375, 0.2925], ["Si", 0.125, 0.625, 0.2925], ["Si", 0.375, 0.875, 0.2925], ["Si", 0.625, 0.125, 0.2925], ["Si", 0.875, 0.375, 0.2925], ["Si", 0.625, 0.625, 0.2925], ["Si", 0.875, 0.875, 0.2925], ["Si", 0.0, 0.0, 0.2507], ["Si", 0.25, 0.25, 0.2507], ["Si", 0.0, 0.5, 0.2507], ["Si", 0.25, 0.75, 0.2507], ["Si", 0.5, 0.0, 0.2507], ["Si", 0.75, 0.25, 0.2507], ["Si", 0.5, 0.5, 0.2507], ["Si", 0.75, 0.75, 0.2507], ["Si", 0.125, 0.375, 0.2089], ["Si", 0.375, 0.125, 0.2089], ["Si", 0.125, 0.875, 0.2089], ["Si", 0.375, 0.625, 0.2089], ["Si", 0.625, 0.375, 0.2089], ["Si", 0.875, 0.125, 0.2089], ["Si", 0.625, 0.875, 0.2089], ["Si", 0.875, 0.625, 0.2089], ["Si", 0.0, 0.25, 0.1671], ["Si", 0.25, 0.0, 0.1671], ["Si", 0.0, 0.75, 0.1671], ["Si", 0.25, 0.5, 0.1671], ["Si", 0.5, 0.25, 0.1671], ["Si", 0.75, 0.0, 0.1671], ["Si", 0.5, 0.75, 0.1671], ["Si", 0.75, 0.5, 0.1671], ["Si", 0.125, 0.125, 0.1254], ["Si", 0.375, 0.375, 0.1254], ["Si", 0.125, 0.625, 0.1254], ["Si", 0.375, 0.875, 0.1254], ["Si", 0.625, 0.125, 0.1254], ["Si", 0.875, 0.375, 0.1254], ["Si", 0.625, 0.625, 0.1254], ["Si", 0.875, 0.875, 0.1254], ["Si", 0.9968, 0.9981, 0.0821], ["Si", 0.2527, 0.2486, 0.084], ["Si", 0.0013, 0.4954, 0.0843], ["Si", 0.2571, 0.748, 0.0826], ["Si", 0.4991, 0.9994, 0.0825], ["Si", 0.7525, 0.2495, 0.0827], ["Si", 0.5044, 0.4906, 0.0804], ["Si", 0.7533, 0.7499, 0.0869], ["Si", 0.1226, 0.365, 0.0424], ["Si", 0.3716, 0.1252, 0.04], ["Si", 0.1346, 0.8795, 0.0421], ["Si", 0.3815, 0.6204, 0.0386], ["Si", 0.6311, 0.36, 0.0356], ["Si", 0.8641, 0.1196, 0.0387], ["Si", 0.6318, 0.8677, 0.0447], ["Si", 0.8759, 0.6284, 0.0462], ["Si", 0.0211, 0.2169, 0.0004], ["Si", 0.2361, 0.0176, 0.9957], ["Si", 0.0265, 0.7293, 0.007], ["Si", 0.2255, 0.5126, 0.003], ["Si", 0.5191, 0.2039, 0.9937], ["Si", 0.7166, 0.0037, 0.9968], ["Si", 0.5385, 0.7258, 0.0013], ["Si", 0.7433, 0.5234, 0.003], ["Si", 0.722, 0.7187, 0.8771], ["O", 0.5736, 0.7314, 0.8815], ["O", 0.2566, 0.4593, 0.9568], ["O", 0.8441, 0.0475, 0.601], ["O", 0.6164, 0.9507, 0.6756], ["Si", 0.4108, 0.9, 0.5769], ["O", 0.5034, 0.9618, 0.8999], ["O", 0.1727, 0.6269, 0.7755], ["Hf", 0.1411, 0.385, 0.6708], ["O", 0.1196, 0.6174, 0.9954], ["Hf", 0.9932, 0.075, 0.6605], ["O", 0.1078, 0.7583, 0.8427], ["Si", 0.7205, 0.4325, 0.8728], ["O", 0.2492, 0.4748, 0.7122], ["O", 0.0604, 0.8419, 0.7673], ["O", 0.0418, 0.4694, 0.9171], ["O", 0.3869, 0.012, 0.6938], ["N", 0.9708, 0.2165, 0.777], ["O", 0.0219, 0.255, 0.5029], ["O", 0.7035, 0.2435, 0.4619], ["Si", 0.0301, 0.3999, 0.5931], ["Si", 0.2962, 0.326, 0.8465], ["Hf", 0.4627, 0.3775, 0.6854], ["Si", 0.8238, 0.6782, 0.7634], ["O", 0.7375, 0.7065, 0.6402], ["O", 0.6052, 0.7092, 0.7119], ["O", 0.8257, 0.3695, 0.9008], ["O", 0.4266, 0.9922, 0.5389], ["O", 0.956, 0.2652, 0.5955], ["O", 0.434, 0.7923, 0.6643], ["O", 0.8783, 0.1772, 0.6959], ["N", 0.5448, 0.912, 0.8231], ["O", 0.4749, 0.5562, 0.6646], ["N", 0.999, 0.9314, 0.8998], ["O", 0.8737, 0.6874, 0.7145], ["Si", 0.9415, 0.51, 0.5083], ["N", 0.3097, 0.9637, 0.9534], ["O", 0.2546, 0.4408, 0.8758], ["Si", 0.1064, 0.1671, 0.7981], ["O", 0.5025, 0.2517, 0.5226], ["O", 0.8427, 0.4911, 0.9668], ["O", 0.372, 0.6697, 0.731], ["O", 0.1662, 0.3759, 0.6093], ["O", 0.1253, 0.9857, 0.6947], ["O", 0.7496, 0.8156, 0.7643], ["O", 0.9066, 0.0922, 0.535], ["Hf", 0.1817, 0.8153, 0.8937], ["O", 0.5074, 0.8128, 0.9616], ["N", 0.718, 0.2671, 0.5685], ["O", 0.3694, 0.3664, 0.426], ["O", 0.5558, 0.2071, 0.798], ["Si", 0.2348, 0.6128, 0.7301], ["O", 0.8036, 0.8699, 0.5355], ["O", 0.4846, 0.2766, 0.951], ["O", 0.5623, 0.4622, 0.5708], ["O", 0.3672, 0.8736, 0.4289], ["O", 0.8013, 0.7654, 0.9156], ["Si", 0.9185, 0.2778, 0.7304], ["O", 0.3694, 0.3699, 0.805], ["O", 0.8801, 0.8765, 0.4317], ["O", 0.7659, 0.8097, 0.8401], ["N", 0.3989, 0.2324, 0.8715], ["Si", 0.7894, 0.7319, 0.5143], ["O", 0.4856, 0.7681, 0.5786], ["O", 0.1103, 0.0524, 0.6141], ["O", 0.2564, 0.3156, 0.5101], ["O", 0.9637, 0.2792, 0.959], ["O", 0.0202, 0.0349, 0.4649], ["Si", 0.644, 0.3669, 0.6001], ["Hf", 0.7307, 0.8235, 0.6892], ["Hf", 0.2671, 0.1369, 0.7076], ["O", 0.7363, 0.4807, 0.6164], ["Hf", 0.6026, 0.634, 0.5935], ["O", 0.5832, 0.4153, 0.8929], ["N", 0.5455, 0.4122, 0.7454], ["O", 0.5538, 0.4714, 0.4662], ["Si", 0.4714, 0.6788, 0.6939], ["O", 0.0088, 0.4739, 0.5517], ["N", 0.0514, 0.4699, 0.47], ["Si", 0.1359, 0.3345, 0.4833], ["Si", 0.151, 0.9755, 0.5737], ["O", 0.4347, 0.085, 0.4594], ["O", 0.9914, 0.7882, 0.962], ["O", 0.9857, 0.481, 0.634], ["O", 0.1688, 0.2628, 0.8309], ["O", 0.9199, 0.6608, 0.5085], ["O", 0.105, 0.211, 0.6837], ["O", 0.2614, 0.8785, 0.5825], ["O", 0.7413, 0.033, 0.8015], ["Si", 0.5181, 0.2832, 0.9025], ["Hf", 0.0473, 0.8312, 0.7087], ["O", 0.0207, 0.8924, 0.5672], ["O", 0.8086, 0.4482, 0.5053], ["Si", 0.4718, 0.9375, 0.663], ["Hf", 0.6417, 0.3556, 0.5062], ["Si", 0.8436, 0.1873, 0.5753], ["O", 0.2051, 0.125, 0.7647], ["O", 0.5699, 0.3185, 0.6403], ["Si", 0.9213, 0.4039, 0.9362], ["N", 0.171, 0.0646, 0.5315], ["O", 0.1227, 0.1156, 0.9847], ["Hf", 0.7996, 0.208, 0.8085], ["Hf", 0.5208, 0.1009, 0.8465], ["O", 0.7503, 0.5772, 0.8681], ["O", 0.6378, 0.6204, 0.9858], ["Si", 0.0452, 0.11, 0.5069], ["O", 0.9022, 0.9095, 0.6779], ["O", 0.3422, 0.824, 0.8671], ["N", 0.573, 0.0573, 0.9768], ["O", 0.9796, 0.4008, 0.7098], ["Si", 0.6938, 0.4424, 0.7444], ["O", 0.7254, 0.4667, 0.6967], ["O", 0.4041, 0.2407, 0.7347], ["O", 0.8834, 0.1427, 0.8603], ["O", 0.8788, 0.367, 0.4226], ["O", 0.9372, 0.6612, 0.7943], ["Si", 0.9822, 0.0389, 0.8652], ["Si", 0.4691, 0.3083, 0.7737], ["O", 0.7331, 0.3636, 0.8297], ["Si", 0.1873, 0.5036, 0.9149], ["O", 0.1481, 0.6865, 0.6969], ["Hf", 0.8354, 0.5503, 0.6616], ["Si", 0.4653, 0.9542, 0.9504], ["O", 0.7232, 0.7433, 0.4696], ["Si", 0.0746, 0.7214, 0.7968], ["O", 0.0831, 0.046, 0.8299], ["O", 0.623, 0.1806, 0.887], ["O", 0.1981, 0.6521, 0.9137], ["O", 0.1679, 0.2438, 0.4431], ["Si", 0.4882, 0.844, 0.8661], ["Si", 0.6925, 0.8935, 0.8063], ["Hf", 0.3651, 0.1476, 0.5121], ["O", 0.7822, 0.3192, 0.7529], ["O", 0.7377, 0.5615, 0.7707], ["O", 0.3105, 0.2893, 0.6684], ["O", 0.8104, 0.96, 0.9597], ["O", 0.4563, 0.9811, 0.6163], ["Si", 0.8962, 0.8662, 0.9338], ["O", 0.705, 0.6628, 0.5472], ["Si", 0.8909, 0.9573, 0.5615]]}, "definitions": "The barrier for holes is the channel's valence edge less the insulator's, and that for electrons is the insulator's conduction edge less the channel's. By our own rule, the glass's valence edge passes over one filled level for every 20 anions, which in oxides usually puts it 0.2 to 0.7 eV under the highest, and with nitrogen can put it further. Its conduction edge passes over up to as many empty levels that are spread over fewer than ten atoms.", "run_times": ["r²SCAN and HSE06 on the channel's crystal in our DFT code (8 atoms): 26 s on 16 vCPUs (Intel Xeon).", "melt, quench and vibrations of the glass with PET-MAD, 6 runs (116 atoms): 943 to 2,788 s each on 4 vCPUs (AMD EPYC, Intel Xeon).", "r²SCAN relaxation of the glass in our DFT code, 6 runs (116 atoms): 164 to 532 s each on 16 vCPUs (AMD EPYC, Intel Xeon).", "levels of the glass in our DFT code, once with HSE06 and twice with dielectric-dependent PBE0, 6 runs (116 atoms): 365 to 622 s each on 16 vCPUs (AMD EPYC, Intel Xeon).", "melt and quench of the insulator on the channel with PET-MAD, 10 runs (228 atoms): 996 to 1,320 s each on 16 vCPUs (AMD EPYC).", "r²SCAN relaxation of the stack in our DFT code, 10 runs (228 atoms): 113 to 448 s each on 16 vCPUs (Intel Xeon)."]}